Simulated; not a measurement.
{"material": "amorphous Ti₀.₆Tb₀.₄O₁.₈ on 4H-SiC", "family": "amorphous insulators on GaN and silicon carbide", "design": {"channel": "4H-SiC", "host": "Ti", "guest": "Tb", "share": 0.4, "nitrogen": 0}, "what": "one cell of amorphous Ti₀.₆Tb₀.₄O₁.₈", "formula": "Tb14Ti21O63", "method": "Quenched from the melt with the learned potential PET-MAD, which also gave the vibrations, and relaxed with its cell in r²SCAN (our DFT code). The gap with vibrations is from one snapshot, so its difference from the gap at rest is noisy. A gap is at Γ. It passes over one filled level for every 20 anions, and up to as many empty ones that are spread over fewer than ten atoms. The optical permittivity is from r²SCAN in VASP.", "check_against_measurements": {"summary": "Barriers for holes were compared with 18 photoemission values from three groups, mostly of simple oxides on GaN. A change of insulator within one group's values was 0.63 eV off, against 1.03 eV for predicting no change, but among the metal oxides alone it was hardly better than predicting no change. Barriers for electrons failed the same check (1.6 eV off, no better than no change), and oxynitrides, the interface's own dipole and the other properties are unchecked.", "properties": {"barrier for holes": {"bar": "missed, with an error in a change of 0.63 eV, where 0.5 was allowed and predicting no change gives 1.03", "least_change_taken_as_resolved": "0.65 eV"}}, "failed": {"barrier for electrons": "an error in a change of 1.63 eV, against a bar of 0.50 and 1.60 for predicting no change"}}, "caveats": ["The learned potential treated Tb as Y. DFT has Tb with its 4f shell in the core, so the edges leave out any 4f levels.", "The hybrid's gaps of these glasses can miss those of real films by about 2 eV either way. Silica's is 9.9 eV against a measured 8.9 (Afanas'ev and Stesmans, 2000), and MgO's barriers on GaN are 2.3 eV for holes and 0.1 for electrons, against a measured 1.2 and 2.8 (Supardan and colleagues, 2019)."], "caution": "Some of these results are doubtful; see the notes after them.", "quench_ps": 14.1, "partly_crystallised": false, "density_g_cm3": 5.356, "optical_permittivity_zz": 4.376, "gap_ev": {"r2scan": 3.298, "hse06": 4.47, "dielectric_dependent_pbe0": 5.03, "dielectric_dependent_pbe0_with_vibrations": 4.924}, "cations": {"Tb": {"anions_around": 7.214, "median_bond_angstrom": 2.332}, "Ti": {"anions_around": 5.238, "median_bond_angstrom": 1.91}}, "largest_force_left_ev_angstrom": 0.047, "structure_from_learned_potential": {"lattice_angstrom": [[10.941, 0.0, 0.0], [0.0, 10.941, 0.0], [0.0, 0.0, 10.941]], "sites_fractional": [["O", 0.8091, 0.4541, 0.6365], ["O", 0.6989, 0.9986, 0.3961], ["O", 0.387, 0.3366, 0.6193], ["O", 0.409, 0.7332, 0.8855], ["Tb", 0.3868, 0.9997, 0.825], ["Ti", 0.2365, 0.7088, 0.8275], ["O", 0.3331, 0.6033, 0.7137], ["Tb", 0.3027, 0.8791, 0.5416], ["Ti", 0.4018, 0.3789, 0.452], ["O", 0.8638, 0.248, 0.5042], ["O", 0.4483, 0.2007, 0.4509], ["Tb", 0.2381, 0.6314, 0.3017], ["O", 0.7422, 0.0564, 0.0805], ["O", 0.8311, 0.6906, 0.6294], ["O", 0.6196, 0.7456, 0.419], ["Tb", 0.0166, 0.0006, 0.8438], ["O", 0.8164, 0.9651, 0.8238], ["O", 0.1303, 0.2503, 0.5044], ["Tb", 0.8564, 0.0521, 0.5281], ["Ti", 0.585, 0.0269, 0.1067], ["O", 0.4331, 0.4104, 0.9837], ["O", 0.6483, 0.1755, 0.5458], ["Ti", 0.5977, 0.3663, 0.0343], ["O", 0.736, 0.9043, 0.6089], ["Ti", 0.2232, 0.2093, 0.9368], ["Ti", 0.3562, 0.3742, 0.136], ["Ti", 0.158, 0.1414, 0.6174], ["O", 0.1259, 0.7997, 0.2553], ["Tb", 0.7068, 0.1333, 0.8773], ["O", 0.5992, 0.3037, 0.7264], ["O", 0.7951, 0.4761, 0.3805], ["O", 0.4097, 0.7101, 0.1608], ["O", 0.4827, 0.835, 0.6329], ["Tb", 0.693, 0.5823, 0.5181], ["Ti", 0.085, 0.9463, 0.3264], ["Ti", 0.6055, 0.8847, 0.4945], ["Ti", 0.4491, 0.8295, 0.2685], ["O", 0.1668, 0.72, 0.5187], ["Ti", 0.9627, 0.7268, 0.9811], ["O", 0.0713, 0.5168, 0.2943], ["O", 0.9933, 0.8801, 0.0271], ["Ti", 0.7813, 0.8225, 0.7504], ["Ti", 0.4947, 0.1882, 0.6325], ["Tb", 0.5738, 0.7424, 0.0182], ["Ti", 0.1911, 0.5818, 0.5922], ["O", 0.9496, 0.1425, 0.9659], ["O", 0.1534, 0.7158, 0.9729], ["O", 0.5628, 0.5712, 0.6744], ["O", 0.0359, 0.504, 0.5766], ["O", 0.6255, 0.5347, 0.9457], ["O", 0.1992, 0.01, 0.4301], ["O", 0.7937, 0.6972, 0.0114], ["O", 0.1114, 0.6174, 0.7498], ["O", 0.2897, 0.5097, 0.4699], ["O", 0.9401, 0.762, 0.8162], ["Ti", 0.4956, 0.7072, 0.7355], ["Tb", 0.3144, 0.1263, 0.2935], ["O", 0.6395, 0.7644, 0.8163], ["O", 0.9898, 0.3083, 0.211], ["Ti", 0.7572, 0.2979, 0.6277], ["O", 0.2375, 0.8557, 0.7548], ["O", 0.769, 0.3397, 0.9517], ["O", 0.3238, 0.3342, 0.3086], ["O", 0.9341, 0.0067, 0.348], ["O", 0.1145, 0.1966, 0.779], ["O", 0.3222, 0.0787, 0.6398], ["O", 0.3548, 0.2207, 0.847], ["O", 0.8385, 0.2048, 0.7362], ["O", 0.2961, 0.2217, 0.1012], ["O", 0.5246, 0.3831, 0.1894], ["O", 0.4733, 0.967, 0.426], ["O", 0.5578, 0.4416, 0.4244], ["O", 0.7311, 0.4572, 0.1419], ["O", 0.527, 0.9547, 0.9669], ["O", 0.2126, 0.0331, 0.941], ["O", 0.3639, 0.7582, 0.3935], ["Tb", 0.9869, 0.3801, 0.4176], ["Ti", 0.5984, 0.1294, 0.3775], ["O", 0.5715, 0.2057, 0.0084], ["O", 0.0344, 0.0231, 0.6305], ["O", 0.5964, 0.8696, 0.1792], ["O", 0.8969, 0.5166, 0.8453], ["Tb", 0.9606, 0.3151, 0.8664], ["O", 0.3504, 0.9463, 0.1998], ["Ti", 0.9393, 0.586, 0.7004], ["Tb", 0.9163, 0.1237, 0.1614], ["Ti", 0.7888, 0.5215, 0.9906], ["Tb", 0.1994, 0.8835, 0.084], ["O", 0.5493, 0.0738, 0.7403], ["O", 0.1237, 0.3473, 0.9806], ["O", 0.5119, 0.118, 0.2328], ["O", 0.7122, 0.2381, 0.3018], ["Tb", 0.452, 0.4278, 0.7833], ["O", 0.9677, 0.5513, 0.0623], ["O", 0.1166, 0.0443, 0.1974], ["Ti", 0.0681, 0.4441, 0.1419], ["Ti", 0.6781, 0.3993, 0.2927], ["O", 0.2419, 0.4947, 0.1407]]}, "structure_after_r2scan": {"lattice_angstrom": [[10.702, 0.075, 0.054], [0.075, 10.94, 0.06], [0.054, 0.06, 11.223]], "sites_fractional": [["O", 0.8118, 0.4474, 0.6452], ["O", 0.7024, 0.9954, 0.3992], ["O", 0.3855, 0.3319, 0.6195], ["O", 0.401, 0.7571, 0.8771], ["Tb", 0.3844, 0.9838, 0.8213], ["Ti", 0.228, 0.7112, 0.8197], ["O", 0.3334, 0.6047, 0.7177], ["Tb", 0.2989, 0.8777, 0.5366], ["Ti", 0.3974, 0.3741, 0.4517], ["O", 0.8696, 0.2474, 0.5111], ["O", 0.4431, 0.197, 0.4518], ["Tb", 0.2413, 0.6295, 0.2999], ["O", 0.7434, 0.0558, 0.0814], ["O", 0.8258, 0.6863, 0.6365], ["O", 0.6352, 0.7419, 0.4265], ["Tb", 0.0181, 0.0012, 0.8434], ["O", 0.8099, 0.9681, 0.828], ["O", 0.1421, 0.2479, 0.5011], ["Tb", 0.8629, 0.0506, 0.5226], ["Ti", 0.5837, 0.0342, 0.1084], ["O", 0.4332, 0.4098, 0.9844], ["O", 0.6487, 0.1726, 0.5465], ["Ti", 0.6022, 0.3703, 0.0376], ["O", 0.7405, 0.9069, 0.6102], ["Ti", 0.2259, 0.2068, 0.9435], ["Ti", 0.3573, 0.3755, 0.1339], ["Ti", 0.1599, 0.1472, 0.6246], ["O", 0.127, 0.794, 0.2474], ["Tb", 0.6912, 0.1329, 0.8742], ["O", 0.5984, 0.2936, 0.7296], ["O", 0.7963, 0.4694, 0.3834], ["O", 0.3917, 0.7282, 0.1518], ["O", 0.4826, 0.827, 0.629], ["Tb", 0.6915, 0.5733, 0.5211], ["Ti", 0.0854, 0.9424, 0.3146], ["Ti", 0.6106, 0.8806, 0.4958], ["Ti", 0.4466, 0.8371, 0.2644], ["O", 0.1638, 0.7212, 0.5176], ["Ti", 0.9643, 0.7321, 0.9773], ["O", 0.0679, 0.5195, 0.2912], ["O", 0.9984, 0.8812, 0.025], ["Ti", 0.7823, 0.8276, 0.7522], ["Ti", 0.4905, 0.1821, 0.6306], ["Tb", 0.5726, 0.7526, 0.0142], ["Ti", 0.1876, 0.5826, 0.5903], ["O", 0.956, 0.1448, 0.968], ["O", 0.1532, 0.7114, 0.9655], ["O", 0.5656, 0.5645, 0.683], ["O", 0.034, 0.5046, 0.5708], ["O", 0.6219, 0.5469, 0.9648], ["O", 0.1976, 0.0023, 0.4176], ["O", 0.7917, 0.7046, 0.0108], ["O", 0.1067, 0.6108, 0.7452], ["O", 0.2879, 0.5092, 0.4721], ["O", 0.9429, 0.7729, 0.8173], ["Ti", 0.4956, 0.704, 0.7358], ["Tb", 0.3062, 0.1328, 0.2937], ["O", 0.6373, 0.7673, 0.8153], ["O", 0.9981, 0.3075, 0.2145], ["Ti", 0.7592, 0.2905, 0.6328], ["O", 0.2199, 0.8581, 0.748], ["O", 0.7622, 0.3459, 0.9485], ["O", 0.3229, 0.3411, 0.3068], ["O", 0.9345, 0.0096, 0.3426], ["O", 0.116, 0.1995, 0.7795], ["O", 0.3223, 0.0746, 0.639], ["O", 0.356, 0.2217, 0.849], ["O", 0.8399, 0.1998, 0.7413], ["O", 0.2973, 0.2218, 0.1032], ["O", 0.5257, 0.3917, 0.1898], ["O", 0.4753, 0.9631, 0.4254], ["O", 0.5546, 0.4369, 0.4238], ["O", 0.7423, 0.4462, 0.1431], ["O", 0.5295, 0.9653, 0.9676], ["O", 0.217, 0.0296, 0.9411], ["O", 0.369, 0.7568, 0.3888], ["Tb", 0.9945, 0.3765, 0.416], ["Ti", 0.5974, 0.1261, 0.3804], ["O", 0.5707, 0.2091, 0.0196], ["O", 0.0409, 0.027, 0.631], ["O", 0.5958, 0.8706, 0.1777], ["O", 0.8936, 0.5233, 0.8512], ["Tb", 0.9593, 0.3162, 0.8674], ["O", 0.351, 0.9569, 0.2005], ["Ti", 0.9331, 0.5776, 0.7003], ["Tb", 0.9186, 0.1271, 0.16], ["Ti", 0.7911, 0.5286, 0.9956], ["Tb", 0.2124, 0.8729, 0.0809], ["O", 0.547, 0.0676, 0.7374], ["O", 0.1242, 0.3462, 0.9811], ["O", 0.5132, 0.1208, 0.2389], ["O", 0.7164, 0.2348, 0.3057], ["Tb", 0.4455, 0.4188, 0.7844], ["O", 0.9666, 0.5549, 0.063], ["O", 0.1174, 0.0405, 0.1893], ["Ti", 0.0677, 0.4473, 0.1442], ["Ti", 0.6811, 0.396, 0.2923], ["O", 0.2415, 0.4985, 0.1381]]}, "notes_on_the_results": {"known_limit": "Against 12 measured cases on GaN and SiC, ten of this method's conduction edges were within about 0.8 eV, as often high as low. MgO's was about 3 eV too low, and that of an oxide of Al and Ti 1.5 eV too high. So a change in the barrier for electrons between insulators was no better than predicting none. Where our DFT code holds a lanthanide's 4f shell in the core, it uses pslibrary's PAW files with an added f projector. That projector was set by agreement with VASP, so a repeat in VASP isn't wholly independent. "}, "run_times": ["r²SCAN and HSE06 on the channel's crystal in our DFT code (8 atoms): 8 s on 16 vCPUs (Intel Xeon).", "melt, quench and vibrations of the glass with PET-MAD, 6 runs (98 atoms): 2,085 to 2,365 s each on 4 vCPUs (AMD EPYC).", "r²SCAN relaxation of the glass in our DFT code, 6 runs (98 atoms): 110 to 521 s each on 16 vCPUs (AMD EPYC, Intel Xeon).", "levels of the glass in our DFT code, once with HSE06 and twice with dielectric-dependent PBE0, 6 runs (98 atoms): 219 to 518 s each on 16 vCPUs (AMD EPYC, Intel Xeon).", "melt and quench of the insulator on the channel with PET-MAD, 10 runs (278 atoms): 1,041 to 1,723 s each on 16 vCPUs (AMD EPYC, Intel Xeon).", "r²SCAN relaxation of the stack in our DFT code, 10 runs (374 atoms): 182 to 368 s each on 16 vCPUs (AMD EPYC, Intel Xeon)."]}